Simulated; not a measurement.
{"formula": "BaCuSF", "space_group": "P4/nmm", "property": "lattice thermal conductivity", "of": {"temperature_K": 600}, "method": {"name": "the phonons' Boltzmann equation with three-phonon, four-phonon and isotope scattering, and wave-like tunnelling between branches, on forces from r²SCAN", "program": "The DFT code, phono3py 4.13 and FourPhonon 1.3, with our own scripts for the force constants", "known_error": "In our tests near 300 K, some in PBEsol, crystals that were too anharmonic for this method or had imaginary modes came out at 0.3 to 4 times the measured value."}, "notes": ["The crystal is taken as perfectly ordered, and any mixing of its elements on one kind of site, as in a solid solution, would usually lower the conductivity, and greatly if their masses differ widely.", "Wavevectors q are in the reciprocal axes of the conventional cell.", "The remaining notes are on the crystal's structure and ground state.", "r²SCAN puts Cu's and Ag's filled d levels too high, so such a compound's gap is typically 0.6 to 1.1 eV too narrow, and can close."], "caution": "Some of these results are doubtful; see the notes after them.", "structure": {"origin_choice": 2, "cell": {"a": 4.092, "c": 9.071}, "sites": [["Ba", "2c", 0.25, 0.25, 0.3209], ["Cu", "2a", 0.75, 0.25, 0], ["S", "2c", 0.25, 0.25, 0.8568], ["F", "2b", 0.75, 0.25, 0.5]], "relaxed_in": "r²SCAN", "starting_structure": "a calculated one from the Materials Project"}, "values": {"conductivity_W_per_m_K": null}, "ground_state": {"method": "r²SCAN", "program": "dft", "energy_above_hull_meV_per_atom": 0, "magnetic_order": "none"}, "notes_on_the_results": {"notes": ["The conductivity isn't settled, since in displacements as large as thermal motion's at 600 K the cubic forces are 35.2% of the harmonic ones, and we trust force constants of the lattice at rest only up to 30%. The fitted force constants give no imaginary phonon.", "Its phonons' widths are on average 40.8% of their frequencies, counting none as over 100%, where we trust this perturbation theory only up to 8%. Without four-phonon scattering, whose calculated rates are unsure once they are so high, the mean width would be 18.6%. The solution itself came to 0.55 W/(m K), as a mean over directions. That and the figures below may be far off, and count as no values. In our tests, crystals that were too anharmonic mostly came out at 0.4 to 0.9 times their measured conductivities, but CuI at 4 times. The force constants were fitted to the forces in 90 randomly displaced supercells, with Born charges found by perturbation theory with r²SCAN.", "By direction, the solution came to 0.61 W/(m K) in the plane of a and b, and 0.45 along c.", "The heat capacity is 2.15 MJ/(m³ K). In displacements as large as classical thermal motion's, the cubic forces are 35% of the harmonic ones. The strongest bonds set that figure, which says little of a loosely held atom. Over all the modes, most of which carry little heat, the phonons' widths are on average 40.8% of their frequencies, and would be 18.6% without four-phonon scattering. Four-phonon collisions make 36% of the scattering of those that carry the heat.", "Half of the heat is carried by phonons below 72 cm⁻¹, and nine tenths below 257, in a spectrum that reaches 373. Half is carried by free paths of over 1.2 nm, in modes that hold 1.7% of the heat capacity. Half is carried by phonons that are faster than 2.0 km/s, and half by those that live longer than 0.68 ps. These medians follow whichever modes still carry the heat, so more scattering can raise them.", "By frequency, in steps of 50 cm⁻¹ from zero, the shares of the heat are 46, 13, 14, 3, 13, 6 and 5%. By branch, counted from the lowest at each wavevector, the first 6 carry 22, 21, 4, 1, 1 and 1%, and the other 18 together 50%.", "These are the 8 modes with the largest shares of the heat on this mesh of 1,183 wavevectors, each with its number of equivalent wavevectors, its frequency, speed and lifetime, and their joint share: branch 1 at q = (1/13, 0, 0), ×4, 12 cm⁻¹, 1.9 km/s, 27 ps, 5.5%; branch 2 at q = (1/13, 0, 0), ×4, 16 cm⁻¹, 2.6 km/s, 12 ps, 4.8%; branch 2 at q = (1/13, 0, 1/7), ×8, 18 cm⁻¹, 2.3 km/s, 9.2 ps, 4.4%; branch 1 at q = (1/13, 1/13, 1/7), ×8, 21 cm⁻¹, 2.2 km/s, 7.1 ps, 2.8%; branch 2 at q = (0, 0, 1/7), ×2, 14 cm⁻¹, 2.7 km/s, 16 ps, 2.5%; branch 1 at q = (0, 0, 1/7), ×2, 14 cm⁻¹, 2.7 km/s, 16 ps, 2.5%; branch 1 at q = (1/13, 0, 1/7), ×8, 18 cm⁻¹, 2.1 km/s, 5.8 ps, 2.3%; branch 3 at q = (1/13, 0, 0), ×4, 28 cm⁻¹, 4.3 km/s, 1.4 ps, 1.6%. The modes nearest Γ also stand for the longer waves that the mesh misses, so their shares, and those of the lowest frequencies, depend on the mesh. The four-phonon rates are sampled at random, so the lifetime and share of a mode that is scattered mostly that way can be far off.", "It would be 83% higher without four-phonon scattering, the same with one isotope of each element, and 1% lower by relaxation times, which treat every collision as resisting the flow. The rise without four-phonon scattering is more than those collisions' share suggests, partly since it rests on modes with little other scattering, which are sampled coarsely. Tunnelling between modes gives 43% of it, or 0.24 W/(m K), which is left out of the shares of the heat above. Our own correction for the longest sound waves, which phono3py's mesh samples poorly, gives 7% of the conductivity. In grains of 100 nm, whose walls scatter every phonon, it is 0.53 W/(m K), or 96% as much. Of the heat in those grains, tunnelling aside, half is carried below 82 cm⁻¹ and nine tenths below 260, and the lowest three branches carry 42%. With the bulk crystal's tunnelling, the conductivity within such a grain is 0.58 W/(m K) along a, 0.58 along b and 0.42 along c. Tunnelling isn't calculated again for the mean values without four-phonon scattering, with one isotope of each element and in grains, but is held at 0.24 W/(m K).", "By the fitted force constants, the lowest optical mode at Γ is 47 cm⁻¹, moving the atoms mostly perpendicular to c, with 86% of its kinetic energy on Cu and 12% on S; and the lowest mode of the waves that double the cell, at Z, is 42 cm⁻¹, moving the atoms mostly perpendicular to c, with 48% of its kinetic energy on Cu, 36% on Ba and 11% on S.", "At 600 K its phonons are strongly damped. Heat then also shifts their frequencies, which is left out, and can change the value by a third or more.", "A separate calculation of its harmonic spectrum, by frozen waves, found no imaginary mode at its own wavevectors."]}, "run_times": {"this_property": ["Drawing of randomly displaced supercells: 1 s on 4 vCPUs (Intel Xeon).", "r²SCAN single point, 82 runs: from 14 s (24 atoms, 12 k-points) to 46 s (40 atoms, 8 k-points) on 4 vCPUs (AMD EPYC), summing to 33 min.", "r²SCAN single point, 12 runs: from 9 s (24 atoms, 36 k-points) to 25 s (40 atoms, 3×3×3 k-mesh) on 16 vCPUs (AMD EPYC), summing to 2.9 min.", "r²SCAN DFPT permittivity and Born charges with their ground state (8 atoms, 100 k-points, further k-points of its own for the field's response): 39 s on 4 vCPUs (AMD EPYC).", "phono3py and FourPhonon, phonon Boltzmann transport with three-phonon scattering and randomly sampled four-phonon processes, after a fit of force constants to given forces (8 atoms, 1,183 three-phonon q-points): 2.5 min on 16 vCPUs (AMD EPYC).", "Together these used 3.7 vCPU-hours."]}}